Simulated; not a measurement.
{"formula": "Sr3Ce2PuN6", "space_group": "C2/m", "property": "band gap", "method": {"name": "HSE06, without phonons or spin–orbit coupling", "program": "dft", "known_error": "We have no test on such magnets, and in our tests on four magnetic dioxides of actinides HSE06 missed the measured gap by 0.3 eV on average."}, "notes": ["HSE06 with spin–orbit coupling isn't set up here for magnets.", "Spin–orbit coupling, which is left out, splits a partly filled f shell, and may change this gap markedly.", "Coordinates of k are in the reciprocal axes of the conventional cell.", "The remaining notes are on the crystal's structure and ground state.", "A partly filled 5f shell has several states in r²SCAN, and a calculation can end in one that is up to 0.1 eV per atom above the lowest, with another gap and another ranking of the magnetic orders.", "r²SCAN puts the filled 5f levels of plutonium too high and the empty ones too low, so the real gap may be much wider than r²SCAN's.", "r²SCAN can choose the wrong magnetic order, or give one to a crystal that really has none."], "caution": "The crystal's structure or ground state is in some doubt; see the notes after the results.", "values": {"band_gap_eV": 1.45, "gap_type": "direct", "valence_top_at": "zone-boundary point k = (0, 1, 0)", "conduction_bottom_at": "zone-boundary point k = (0, 1, 0)", "least_direct_gap_eV": 1.45, "band_gap_with_spin_orbit_eV": null}, "structure": {"cell": {"a": 6.26, "b": 10.864, "c": 6.328, "beta": 109.08}, "sites": [["Sr", "2a", 0, 0, 0], ["Sr", "4g", 0, 0.3333, 0], ["Ce", "4h", 0, 0.1679, 0.5], ["Pu", "2d", 0, 0.5, 0.5], ["N", "4i", 0.2446, 0, 0.7035], ["N", "8j", 0.2346, 0.3348, 0.7075]], "relaxed_in": "r²SCAN", "starting_structure": "a calculated one from the Alexandria database"}, "ground_state": {"method": "r²SCAN", "program": "dft", "energy_above_hull_meV_per_atom": 7, "band_gap_eV": 0.73, "band_gap_with_spin_orbit_eV": 0.63, "magnetic_order": "ferromagnetic", "kind_of_order_is_decided_in_this_method": false}, "notes_on_the_results": {"notes": ["Both edges belong to the majority spin.", "The remaining notes are on the crystal's structure and ground state.", "The ground state's moments on plutonium are the spins alone, without the orbital moments that spin–orbit coupling brings. The real moments on plutonium, and their order, may be quite different, or they may vanish.", "The magnetic order is undecided, since the lowest states are too close to rank with confidence.", "The gap depends on the order: in r²SCAN and on the same k-points, another state, with opposed spins and no net moment, has a gap that is 0.10 eV wider."]}, "run_times": {"this_property": ["HSE06 single point with band energies, 2 runs (12 atoms, 36 k-points, bands at 7 k-points, spin-polarised): 6.0 to 7.9 min each on 16 vCPUs (Intel Xeon).", "PBEsol+U single point, 2 runs (12 atoms, 18 k-points, spin-polarised): 16 to 26 s each on 4 vCPUs (Intel Xeon).", "PBEsol+U search for the lowest filling of the orbitals (12 atoms, 18 k-points, spin-polarised, light settings): 53 s on 4 vCPUs (Intel Xeon).", "Together these used 3.8 vCPU-hours."]}}